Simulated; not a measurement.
{"formula": "Tl2GeSe2S", "space_group": "C2/m", "property": "effective masses", "method": {"name": "r²SCAN+rVV10 without spin–orbit coupling or phonons, as the bare bands' conductivity masses, averaged over each edge's carriers at 300 K", "program": "The DFT code and BoltzTraP2 26.3.1", "known_error": "In our tests against HSE06 with spin–orbit coupling, r²SCAN's mean masses were 8% off for the electrons of 12 semiconductors and 13% off for the holes of nine, which were mostly too light."}, "notes": ["A carrier's mass is the harmonic mean over directions.", "The distance to the next band is the least at one k-point, among the states within 0.1 eV of the edge.", "Spin–orbit coupling on its heavy atoms can change the masses markedly.", "Coordinates of k are in the reciprocal axes of the conventional cell.", "The remaining notes are on the crystal's structure and ground state.", "The gap in r²SCAN+rVV10 is typically 20 to 30% too narrow, by our tests."], "structure": {"cell": {"a": 12.69, "b": 6.692, "c": 9.441, "beta": 122.26}, "sites": [["Tl", "4i", 0.11, 0, 0.3883], ["Tl", "4i", 0.2902, 0, 0.1637], ["Ge", "4i", 0.3886, 0, 0.8196], ["Se", "4i", 0.1855, 0, 0.7598], ["Se", "4i", 0.4092, 0, 0.5907], ["S", "4g", 0, 0.2483, 0]], "relaxed_in": "r²SCAN+rVV10", "starting_structure": "a calculated one from the Open Quantum Materials Database"}, "values": {"electron_mass_mₑ": 0.51, "electron_masses_by_direction_mₑ": {"at 7° from c": 0.28, "at 7° from the normal to the bc plane": 0.84, "along b": 0.92}, "electron_density_of_states_mass_mₑ": 1.1, "effective_density_of_conduction_states_at_300_K_per_cm3": 2.9e+19, "conduction_bottom_at": "near k = (0.13, 0, −0.02)", "distance_to_the_next_conduction_band_eV": 0.35, "hole_mass_mₑ": 0.7, "hole_masses_by_direction_mₑ": {"along b": 0.35, "at 19° from [101]": 1.2, "along [10−1]": 1.7}, "hole_density_of_states_mass_mₑ": 2.1, "effective_density_of_valence_states_at_300_K_per_cm3": 7.7e+19, "valence_top_at": "near k = (0.25, 0.52, −0.08)", "distance_to_the_next_valence_band_eV": 0.04}, "ground_state": {"method": "r²SCAN+rVV10", "program": "dft", "energy_above_hull_meV_per_atom": 0, "magnetic_order": "none"}, "run_times": {"this_property": ["r²SCAN+rVV10 single point with band energies, 6 runs (12 atoms, 30 k-points): from 6 s (bands at 58 k-points) to 52 s (bands at 320 k-points) on 16 vCPUs, summing to 2.4 min.", "r²SCAN+rVV10 single point with band energies (12 atoms, 30 k-points, bands at 2 k-points): 22 s on 4 vCPUs (Intel Xeon).", "BoltzTraP2, band interpolation and Boltzmann transport (12 atoms, 5 bands, 611 irreducible k-points): 35 s on 4 vCPUs (AMD EPYC).", "Together these used 42 vCPU-minutes."]}}